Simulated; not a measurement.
{"formula": "Ba2Mg3F10", "space_group": "C2/m", "property": "point defect", "of": {"defect": "Li on Mg's site", "site": ["Mg", "4i", 0.3227, 0, 0.984]}, "method": {"name": "r²SCAN supercell at one k-point, searched from several starting structures in PBEsol, corrected for its size, and set against HSE06's band edges", "program": "VASP 6.6.1, with our DFT code for the band edges and the permittivity, and pydefect 0.10.1 for the correction", "known_error": "Twenty-four acceptors' levels were 0.26 eV from measured ones on average, and mostly too deep, and localised holes were up to 0.8 eV too deep; formation energies were 0.5 eV off for Schottky and Frenkel pairs, nearly all in halides, and a like calculation of neutral oxygen vacancies was 0.8 eV off."}, "notes": ["The remaining notes are on the crystal's structure and ground state.", "The gap of a halide in r²SCAN is typically 25 to 35% too narrow, by our tests."], "caution": "Some of these results are doubtful; see the notes after them.", "values": {"host_band_gap_eV": 9.49, "stable_charges": [0, -1], "further_charges_may_be_stable": true, "transition_levels": [{"charges": "0/-1", "above_valence_band_eV": 2.76, "below_conduction_band_eV": 6.73, "kind": "hole localised at the defect"}], "formation_energy_with_fermi_level_at_valence_band_top_eV": {"0": 0.43, "-1": 3.19}, "formation_energy_with_fermi_level_in_mid_gap_eV": -1.56, "growth_for_these_energies": {"favours_the_defect": "most", "chemical_potentials_from_elements_at_0_K_eV": {"Li": -5.26, "Mg": -9.34}, "in_equilibrium_with": ["F₂ gas at 1000 K and 1 bar", "solid LiBaF₃ from the Materials Project", "solid Ba₂Mg₇F₁₈ (structure by analogy)"]}, "unpaired_electrons": {"0": 1, "-1": 0}, "capture_of_a_carrier": {"charge_before": 0, "captures": "electron", "zero_phonon_line_eV": 6.73, "relaxation_energy_eV": 2.77, "mean_phonon_energy_meV": 46, "huang_rhys_factor": 59.6, "classical_barrier_to_nonradiative_capture_eV": 1.42, "emission_peak_if_radiative_eV": 3.96, "emission_width_at_300_K_eV": 1.0}}, "structure": {"cell": {"a": 18.487, "b": 5.931, "c": 7.783, "beta": 112}, "sites": [["Ba", "4i", 0.1143, 0, 0.7203], ["Ba", "4i", 0.2172, 0, 0.3154], ["Mg", "4g", 0, 0.2465, 0], ["Mg", "4i", 0.3227, 0, 0.984], ["Mg", "4i", 0.4262, 0, 0.5456], ["F", "4e", 0.25, 0.25, 0], ["F", "4h", 0, 0.2805, 0.5], ["F", "4i", 0.0168, 0, 0.1801], ["F", "4i", 0.2634, 0, 0.7195], ["F", "4i", 0.3664, 0, 0.2566], ["F", "4i", 0.4781, 0, 0.8179], ["F", "8j", 0.1107, 0.2473, 0.0263], ["F", "8j", 0.148, 0.262, 0.4736]], "relaxed_in": "r²SCAN", "starting_structure": "a calculated one from the Materials Project"}, "ground_state": {"method": "r²SCAN", "program": "our DFT code", "energy_above_hull_meV_per_atom": 0, "magnetic_order": "none"}, "notes_on_the_results": {"notes": ["Charges from +1 to −1 were calculated, in a supercell of 60 atoms whose images lie 9.7 Å apart. There, at one mean-value k-point, away from Γ, VASP relaxed 14 defect structures with PBEsol, and then, with r²SCAN, the best at each charge that the defect held. A relaxation stops, often at its first step in the second functional, once it is predicted to gain under 4 meV more in the first or 8 meV in the second, and that gain is counted. One that runs out of steps may have up to 50 meV left. The size correction (after Kumagai and Oba) uses a static permittivity of 8.7 to 11.4 by axis. Of three sites it is on the one that is lowest at a charge of −1, by 0.08 and 0.17 eV in PBEsol. Its other charges were started only there, and on another site its levels may differ.", "Aligned by the mean electrostatic potential, HSE06's valence-band top lies 1.08 eV below r²SCAN's, and its conduction-band bottom 0.26 eV above r²SCAN's, whose gap is 8.15 eV with the supercell's settings. Unless it is said below, a deep level stays put while those edges move, so its depth changes by that edge's shift.", "At the level (0/−1) the hole is localised on a pair of F that were 2.97 Å apart. Its energy is taken from the orbital that it empties, in the distorted cell with that orbital filled, since r²SCAN would spread it out, and moves with the valence-band top from r²SCAN to HSE06. It isn't known whether the defect can turn positive, since no starting structure put a second hole into the first one's distortion.", "At a charge of −1, it has 6 F at 1.96 to 2.16 Å, where Mg had 6 F at 1.94 to 2.04 Å. At a charge of 0 the defect has the localised hole. It is shared by two F, which close from 2.97 to 2.04 Å and hold 68% and 29% of its orbital.", "At a charge of 0 the defect can capture an electron from the conduction-band bottom, which frees 6.73 eV. The atoms then move, by 6.0 amu^½ Å in mass-weighted distance, and give 2.77 eV to phonons, so the emission peaks at 3.96 eV. Of that relaxation, 0.71 eV is the correction for the cell's size, mostly for the ions' polarisation beyond it. The motion and its forces are only those within the cell. By the forces that set off that motion, the phonons' mean energy is 46 meV, and so the Huang–Rhys factor is 60. That makes the band 0.84 eV wide at half its height in the cold, and 1.00 eV at 300 K. The two states' parabolas cross 1.4 eV up, which is the classical barrier to capture without light. Any error in HSE06's gap passes into these energies. Stiff modes rule the phonons' mean energy, so the Huang–Rhys factor is a lower bound. The electron is taken from its band's edge, though by this method it first traps itself in this crystal, by 0.83 eV, which would lower the zero-phonon line by as much. In our tests in GaN, this method's emission peaks were 0.15 to 0.9 eV too low.", "By this method a hole also traps itself in the perfect crystal, by 1.97 eV, so no more than the rest of its depth binds it to the defect.", "With the Fermi level at the valence-band top, the formation energy is 1.75 eV at a charge of +1. By these runs that charge is never stable, and in a larger cell the defect may not keep it.", "F₂ is taken as no richer than at 1000 K and 1 bar, and all else is at 0 K. With the Fermi level less than 6.30 eV below the conduction-band bottom its energy is below zero, so it would form until it had pushed the Fermi level back.", "Only the nearest neighbours are listed, so longer bonds may be left out. HSE06 often makes so wide a gap too narrow, by a few tenths of an eV or, in the widest, by over 2 eV, so levels may lie further from one edge or both than is given, and one just inside the true gap may be missed. The edges' error also passes into the formation energies of charged states, and of those with a shallow or localised carrier."]}, "run_times": {"this_property": ["Our DFT code, r²SCAN single point (30 atoms, 24 k-points): 8 s on 16 vCPUs (Intel Xeon).", "Our DFT code, HSE06 single point with band energies (30 atoms, 16 k-points, bands at 1 k-point): 2.1 min on 16 vCPUs (AMD EPYC).", "Our DFT code, r²SCAN single point with band energies (30 atoms, 48 k-points, bands at 4 k-points): 13 s on 16 vCPUs (AMD EPYC).", "Our DFT code, r²SCAN DFPT Γ-point phonons, permittivity and Born charges with their ground state (30 atoms, 24 k-points, further k-points of its own for the field's response): 5 s on one H100 GPU.", "pydefect, finite-size charge corrections, 22 runs: 2 to 3 s each on 4 vCPUs, summing to 54 s.", "Its runs, timed or not, include those on the perfect crystal, and any on an element, but not those behind its hull of competing phases."]}}